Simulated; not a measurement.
{"series": "Trapped holes in amorphous InGaZnO₄", "what_changes": "the site", "about": "These values are gathered from the members' own records, and the series may have further members that aren't given here. A pair of members is compared in the methods that have both. The methods disagree on it if two put it in opposite orders, each by more than any stated margin, and it's otherwise too close to tell if one is within that margin. Signs are counted likewise. A percentage is null where the mean size is within the margin. Agreement between methods doesn't show that they're right.", "quantities": [{"quantity": "the level (+2/0) from the conduction edge, in eV", "methods_and_checks": ["Plane-wave PAW DFT in our DFT code, in periodic amorphous cells of about 72 metal atoms that a learned potential quenched and r²SCAN relaxed. r²SCAN found the structures, and the hybrids are single points there. DD-PBE0 has 1/ε∞ of exact exchange, and HISS is a double range-separated hybrid. Each site is an O that was chosen for having the largest share of its cell's highest filled level in r²SCAN. \"HSE06, relaxed\" is no single point, but has each structure converged again in HSE06. At each charge DFT relaxed starting structures about the site. Where a first round of those gave a form of the wanted sort, with an even number of electrons, a learned potential proposed more. The lowest form of that sort was taken, which needn't be the lowest in the cell. Where hops were searched, it then settled, step by step, into any lower minimum that it reaches with its charge kept, either over less than 0.2 eV or, if that minimum is no hop away, by a way no higher than its lowest hop. The film wasn't annealed about it. No atom comes or goes, and charge 0 is the perfect film. At +2 two O are bonded, as a peroxide. The first starts lay within about 3.5 Å of the chosen O, and were followed wherever they relaxed to. At +1 one hole is trapped, within 4.2 Å of the chosen O, and may lie on other atoms. A single hole counts as trapped if two atoms have at least 0.45 of its spin in r²SCAN, by Hirshfeld's moments. r²SCAN tends to spread a hole, and to distort the film too little about it. It may find none where a hybrid would, and the hybrids' single points may bind one too weakly. That, or a missed form, would make the correlation energy U too low. So a hole was also relaxed in HSE06 directly, with the metals pushed back from one O near the defect, and the spin set there. It began from r²SCAN's lowest minimum, or from the form with no hole, and r²SCAN's starts may include its result. In \"HSE06, relaxed\", levels and comparisons between sites take the lower of the two forms, unless that hole went over 4.2 Å away. Where it's over 0.1 eV the lower, those comparisons leave out the other methods' values that involve this charge, as a film's means always do. They leave out those values in every method where HSE06's hole didn't stay at the defect, and r²SCAN's lies over 0.2 eV above one that spread or went elsewhere. A formation energy has the Fermi level at the same method's conduction edge and has Kumagai and Oba's correction for a charge's images. A level (q/q′) is the Fermi level at which those charges' lowest forms tie. Unless they say otherwise, levels are counted from the same method's conduction edge in the perfect cell, with its atoms at rest, so a positive one is in the band. The valence edge is that cell's highest filled level, and a level under it means that the holes would rather be in the band. Two charges' forms may lie at different places, and what is calculated from both then includes the energy of that move. A site that has no such form, as one that traps nothing, has no value. At 30 sites of ten such defects in three compositions, r²SCAN's search was repeated with up to twice the starts and other random shakes. Of their 55 forms, 51 kept their energy within 0.05 eV. The other four differed by 0.3 to 0.5 eV (20 to 35% of r²SCAN's mean gap), two each way, so a search can miss a lower form. In cells four times as large, relaxed again in r²SCAN at the lower cutoff and with no new search, 55 formation energies moved by 0.13 eV, and 39 levels by 0.12 (root mean squares; both about 9% of that gap). Those of charged added O, of two holes and of two trapped electrons moved by up to 0.5. One lone hole spread further there. At the same structures, 16 r²SCAN levels differed in VASP by 0.04 eV, and 47 formation energies by 0.08 (root mean squares; 3 and 6% of that gap). From each method's conduction edge, 27 two-electron levels of added O, and of N, F or Cl in an O's place, lay on average 0.60 eV higher in r²SCAN than in the RPA with G₀W₀'s edge, and 0.42 higher in HSE06 (20 and 14% of G₀W₀'s gap). DD-PBE0's and HISS's differed from the RPA's by 2 and 4% of it (root mean squares). No energy or level of this defect in an amorphous film was compared with a measurement, so those and their trends with composition are unchecked. We found no sound measured energy of a peroxide of In, Ga or Zn. In crystals, the enthalpies of making Li₂O₂, SrO₂ and BaO₂ from their metals' oxides and O₂ were compared with measured ones, at 298 K and with r²SCAN's harmonic modes. HSE06's were too high by 0.29 eV for each added O (a root mean square; 49% of their size), which misses our bar of 0.2 eV, DD-PBE0's by 49%, HISS's by 41% and r²SCAN's by 27%. HSE06's changes between metals were off by 17% of the measured changes, within our bar of 50%. In crystalline β-Ga₂O₃ a spin resonance is put down to a hole that traps itself on one O, though that is disputed. r²SCAN's search found none there, which is a miss. HSE06's direct relaxation was added after that, and so doesn't count, but traps one, with its level 0.14 eV (3% of the gap) over the valence edge. HSE06's gap of amorphous InGaZnO₄ is 21% under measured ones, and DD-PBE0's and HISS's are 8 to 9% over."], "members": [{"member": "cell 1, site 146", "r²SCAN": -1.34, "HSE06": -1.56, "DD-PBE0": -1.99, "HISS": -2.1, "HSE06, relaxed": -1.57}, {"member": "cell 2, site 108", "r²SCAN": -1.36, "HSE06": -1.59, "DD-PBE0": -2.0, "HISS": -2.04, "HSE06, relaxed": -1.61}, {"member": "cell 3, site 152", "r²SCAN": -1.45, "HSE06": -1.6, "DD-PBE0": -2.01, "HISS": -2.03, "HSE06, relaxed": -1.63}, {"member": "cell 4, site 100", "r²SCAN": -1.75, "HSE06": -1.9, "DD-PBE0": -2.31, "HISS": -2.34, "HSE06, relaxed": -1.92}, {"member": "cell 5, site 107", "r²SCAN": -1.37, "HSE06": -1.52, "DD-PBE0": -1.93, "HISS": -1.94, "HSE06, relaxed": -1.56}, {"member": "cell 6, site 123", "r²SCAN": -1.37, "HSE06": -1.55, "DD-PBE0": -1.97, "HISS": -2.04, "HSE06, relaxed": -1.57}, {"member": "cell 7, site 98", "r²SCAN": -1.64, "HSE06": -1.85, "DD-PBE0": -2.26, "HISS": -2.33, "HSE06, relaxed": -1.88}, {"member": "cell 8, site 159", "r²SCAN": -1.72, "HSE06": -1.93, "DD-PBE0": -2.34, "HISS": -2.38, "HSE06, relaxed": -1.95}], "agreement": {"margin": 0.05, "all methods": {"on_each_member's_sign": {"agree": 8, "disagree": 0}, "on_each_pair's_order": {"agree": 16, "disagree": 1, "too_close_to_tell": 11}}, "HSE06 against r²SCAN": {"on_each_member's_sign": {"agree": 8, "disagree": 0}, "on_each_pair's_order": {"agree": 17, "disagree": 0, "too_close_to_tell": 11}, "mean_difference": -0.188, "mean_absolute_difference_as_percent_of_the_mean_size": 12.5, "mean_absolute_difference_in_changes_between_members_as_percent_of_their_mean_size": 20.1}, "DD-PBE0 against r²SCAN": {"on_each_member's_sign": {"agree": 8, "disagree": 0}, "on_each_pair's_order": {"agree": 17, "disagree": 0, "too_close_to_tell": 11}, "mean_difference": -0.601, "mean_absolute_difference_as_percent_of_the_mean_size": 40.1, "mean_absolute_difference_in_changes_between_members_as_percent_of_their_mean_size": 22.1}, "HISS against r²SCAN": {"on_each_member's_sign": {"agree": 8, "disagree": 0}, "on_each_pair's_order": {"agree": 16, "disagree": 1, "too_close_to_tell": 11}, "mean_difference": -0.65, "mean_absolute_difference_as_percent_of_the_mean_size": 43.3, "mean_absolute_difference_in_changes_between_members_as_percent_of_their_mean_size": 38.8}, "HSE06, relaxed against r²SCAN": {"on_each_member's_sign": {"agree": 8, "disagree": 0}, "on_each_pair's_order": {"agree": 19, "disagree": 0, "too_close_to_tell": 9}, "mean_difference": -0.211, "mean_absolute_difference_as_percent_of_the_mean_size": 14.1, "mean_absolute_difference_in_changes_between_members_as_percent_of_their_mean_size": 18.2}}}, {"quantity": "the level (+2/+1) from the conduction edge, in eV", "methods_and_checks": ["Plane-wave PAW DFT in our DFT code, in periodic amorphous cells of about 72 metal atoms that a learned potential quenched and r²SCAN relaxed. r²SCAN found the structures, and the hybrids are single points there. DD-PBE0 has 1/ε∞ of exact exchange, and HISS is a double range-separated hybrid. Each site is an O that was chosen for having the largest share of its cell's highest filled level in r²SCAN. \"HSE06, relaxed\" is no single point, but has each structure converged again in HSE06. At each charge DFT relaxed starting structures about the site. Where a first round of those gave a form of the wanted sort, with an even number of electrons, a learned potential proposed more. The lowest form of that sort was taken, which needn't be the lowest in the cell. Where hops were searched, it then settled, step by step, into any lower minimum that it reaches with its charge kept, either over less than 0.2 eV or, if that minimum is no hop away, by a way no higher than its lowest hop. The film wasn't annealed about it. No atom comes or goes, and charge 0 is the perfect film. At +2 two O are bonded, as a peroxide. The first starts lay within about 3.5 Å of the chosen O, and were followed wherever they relaxed to. At +1 one hole is trapped, within 4.2 Å of the chosen O, and may lie on other atoms. A single hole counts as trapped if two atoms have at least 0.45 of its spin in r²SCAN, by Hirshfeld's moments. r²SCAN tends to spread a hole, and to distort the film too little about it. It may find none where a hybrid would, and the hybrids' single points may bind one too weakly. That, or a missed form, would make the correlation energy U too low. So a hole was also relaxed in HSE06 directly, with the metals pushed back from one O near the defect, and the spin set there. It began from r²SCAN's lowest minimum, or from the form with no hole, and r²SCAN's starts may include its result. In \"HSE06, relaxed\", levels and comparisons between sites take the lower of the two forms, unless that hole went over 4.2 Å away. Where it's over 0.1 eV the lower, those comparisons leave out the other methods' values that involve this charge, as a film's means always do. They leave out those values in every method where HSE06's hole didn't stay at the defect, and r²SCAN's lies over 0.2 eV above one that spread or went elsewhere. A formation energy has the Fermi level at the same method's conduction edge and has Kumagai and Oba's correction for a charge's images. A level (q/q′) is the Fermi level at which those charges' lowest forms tie. Unless they say otherwise, levels are counted from the same method's conduction edge in the perfect cell, with its atoms at rest, so a positive one is in the band. The valence edge is that cell's highest filled level, and a level under it means that the holes would rather be in the band. Two charges' forms may lie at different places, and what is calculated from both then includes the energy of that move. A site that has no such form, as one that traps nothing, has no value. At 30 sites of ten such defects in three compositions, r²SCAN's search was repeated with up to twice the starts and other random shakes. Of their 55 forms, 51 kept their energy within 0.05 eV. The other four differed by 0.3 to 0.5 eV (20 to 35% of r²SCAN's mean gap), two each way, so a search can miss a lower form. In cells four times as large, relaxed again in r²SCAN at the lower cutoff and with no new search, 55 formation energies moved by 0.13 eV, and 39 levels by 0.12 (root mean squares; both about 9% of that gap). Those of charged added O, of two holes and of two trapped electrons moved by up to 0.5. One lone hole spread further there. At the same structures, 16 r²SCAN levels differed in VASP by 0.04 eV, and 47 formation energies by 0.08 (root mean squares; 3 and 6% of that gap). From each method's conduction edge, 27 two-electron levels of added O, and of N, F or Cl in an O's place, lay on average 0.60 eV higher in r²SCAN than in the RPA with G₀W₀'s edge, and 0.42 higher in HSE06 (20 and 14% of G₀W₀'s gap). DD-PBE0's and HISS's differed from the RPA's by 2 and 4% of it (root mean squares). No energy or level of this defect in an amorphous film was compared with a measurement, so those and their trends with composition are unchecked. We found no sound measured energy of a peroxide of In, Ga or Zn. In crystals, the enthalpies of making Li₂O₂, SrO₂ and BaO₂ from their metals' oxides and O₂ were compared with measured ones, at 298 K and with r²SCAN's harmonic modes. HSE06's were too high by 0.29 eV for each added O (a root mean square; 49% of their size), which misses our bar of 0.2 eV, DD-PBE0's by 49%, HISS's by 41% and r²SCAN's by 27%. HSE06's changes between metals were off by 17% of the measured changes, within our bar of 50%. In crystalline β-Ga₂O₃ a spin resonance is put down to a hole that traps itself on one O, though that is disputed. r²SCAN's search found none there, which is a miss. HSE06's direct relaxation was added after that, and so doesn't count, but traps one, with its level 0.14 eV (3% of the gap) over the valence edge. HSE06's gap of amorphous InGaZnO₄ is 21% under measured ones, and DD-PBE0's and HISS's are 8 to 9% over."], "members": [{"member": "cell 1, site 146", "note": "Its charges' forms lie 3.9 Å apart.", "r²SCAN": -1.31, "HSE06": -1.12, "DD-PBE0": -1.5, "HISS": -1.6, "HSE06, relaxed": -1.23}, {"member": "cell 2, site 108", "note": "Its charges' forms lie 2.2 Å apart.", "r²SCAN": -1.13, "HSE06": -1.0, "DD-PBE0": -1.37, "HISS": -1.23, "HSE06, relaxed": -1.14}, {"member": "cell 3, site 152", "r²SCAN": -1.56, "HSE06": -1.47, "DD-PBE0": -1.86, "HISS": -1.78, "HSE06, relaxed": -1.5}, {"member": "cell 4, site 100", "HSE06, relaxed": -1.63}, {"member": "cell 5, site 107", "note": "Its charges' forms lie 2.9 Å apart.", "r²SCAN": -1.3, "HSE06": -0.94, "DD-PBE0": -1.3, "HISS": -1.19, "HSE06, relaxed": -1.14}, {"member": "cell 6, site 123", "r²SCAN": -1.36, "HSE06": -1.27, "DD-PBE0": -1.67, "HISS": -1.69, "HSE06, relaxed": -1.36}, {"member": "cell 7, site 98", "note": "Its charges' forms lie 2.1 Å apart.", "HSE06, relaxed": -1.58}, {"member": "cell 8, site 159", "r²SCAN": -1.55, "HSE06": -1.61, "DD-PBE0": -2.04, "HISS": -2.12, "HSE06, relaxed": -1.63}], "agreement": {"margin": 0.05, "all methods": {"on_each_member's_sign": {"agree": 6, "disagree": 0}, "on_each_pair's_order": {"agree": 11, "disagree": 1, "too_close_to_tell": 3}}, "r²SCAN against HSE06, relaxed": {"on_each_member's_sign": {"agree": 6, "disagree": 0}, "on_each_pair's_order": {"agree": 11, "disagree": 0, "too_close_to_tell": 4}, "mean_difference": -0.035, "mean_absolute_difference_as_percent_of_the_mean_size": 4.9, "mean_absolute_difference_in_changes_between_members_as_percent_of_their_mean_size": 41.8}, "HSE06 against HSE06, relaxed": {"on_each_member's_sign": {"agree": 6, "disagree": 0}, "on_each_pair's_order": {"agree": 14, "disagree": 0, "too_close_to_tell": 1}, "mean_difference": 0.0983, "mean_absolute_difference_as_percent_of_the_mean_size": 7.4, "mean_absolute_difference_in_changes_between_members_as_percent_of_their_mean_size": 34.2}, "DD-PBE0 against HSE06, relaxed": {"on_each_member's_sign": {"agree": 6, "disagree": 0}, "on_each_pair's_order": {"agree": 14, "disagree": 0, "too_close_to_tell": 1}, "mean_difference": -0.29, "mean_absolute_difference_as_percent_of_the_mean_size": 21.8, "mean_absolute_difference_in_changes_between_members_as_percent_of_their_mean_size": 45.9}, "HISS against HSE06, relaxed": {"on_each_member's_sign": {"agree": 6, "disagree": 0}, "on_each_pair's_order": {"agree": 14, "disagree": 0, "too_close_to_tell": 1}, "mean_difference": -0.268, "mean_absolute_difference_as_percent_of_the_mean_size": 20.1, "mean_absolute_difference_in_changes_between_members_as_percent_of_their_mean_size": 84.4}}}, {"quantity": "the level (+1/0) from the conduction edge, in eV", "methods_and_checks": ["Plane-wave PAW DFT in our DFT code, in periodic amorphous cells of about 72 metal atoms that a learned potential quenched and r²SCAN relaxed. r²SCAN found the structures, and the hybrids are single points there. DD-PBE0 has 1/ε∞ of exact exchange, and HISS is a double range-separated hybrid. Each site is an O that was chosen for having the largest share of its cell's highest filled level in r²SCAN. \"HSE06, relaxed\" is no single point, but has each structure converged again in HSE06. At each charge DFT relaxed starting structures about the site. Where a first round of those gave a form of the wanted sort, with an even number of electrons, a learned potential proposed more. The lowest form of that sort was taken, which needn't be the lowest in the cell. Where hops were searched, it then settled, step by step, into any lower minimum that it reaches with its charge kept, either over less than 0.2 eV or, if that minimum is no hop away, by a way no higher than its lowest hop. The film wasn't annealed about it. No atom comes or goes, and charge 0 is the perfect film. At +2 two O are bonded, as a peroxide. The first starts lay within about 3.5 Å of the chosen O, and were followed wherever they relaxed to. At +1 one hole is trapped, within 4.2 Å of the chosen O, and may lie on other atoms. A single hole counts as trapped if two atoms have at least 0.45 of its spin in r²SCAN, by Hirshfeld's moments. r²SCAN tends to spread a hole, and to distort the film too little about it. It may find none where a hybrid would, and the hybrids' single points may bind one too weakly. That, or a missed form, would make the correlation energy U too low. So a hole was also relaxed in HSE06 directly, with the metals pushed back from one O near the defect, and the spin set there. It began from r²SCAN's lowest minimum, or from the form with no hole, and r²SCAN's starts may include its result. In \"HSE06, relaxed\", levels and comparisons between sites take the lower of the two forms, unless that hole went over 4.2 Å away. Where it's over 0.1 eV the lower, those comparisons leave out the other methods' values that involve this charge, as a film's means always do. They leave out those values in every method where HSE06's hole didn't stay at the defect, and r²SCAN's lies over 0.2 eV above one that spread or went elsewhere. A formation energy has the Fermi level at the same method's conduction edge and has Kumagai and Oba's correction for a charge's images. A level (q/q′) is the Fermi level at which those charges' lowest forms tie. Unless they say otherwise, levels are counted from the same method's conduction edge in the perfect cell, with its atoms at rest, so a positive one is in the band. The valence edge is that cell's highest filled level, and a level under it means that the holes would rather be in the band. Two charges' forms may lie at different places, and what is calculated from both then includes the energy of that move. A site that has no such form, as one that traps nothing, has no value. At 30 sites of ten such defects in three compositions, r²SCAN's search was repeated with up to twice the starts and other random shakes. Of their 55 forms, 51 kept their energy within 0.05 eV. The other four differed by 0.3 to 0.5 eV (20 to 35% of r²SCAN's mean gap), two each way, so a search can miss a lower form. In cells four times as large, relaxed again in r²SCAN at the lower cutoff and with no new search, 55 formation energies moved by 0.13 eV, and 39 levels by 0.12 (root mean squares; both about 9% of that gap). Those of charged added O, of two holes and of two trapped electrons moved by up to 0.5. One lone hole spread further there. At the same structures, 16 r²SCAN levels differed in VASP by 0.04 eV, and 47 formation energies by 0.08 (root mean squares; 3 and 6% of that gap). From each method's conduction edge, 27 two-electron levels of added O, and of N, F or Cl in an O's place, lay on average 0.60 eV higher in r²SCAN than in the RPA with G₀W₀'s edge, and 0.42 higher in HSE06 (20 and 14% of G₀W₀'s gap). DD-PBE0's and HISS's differed from the RPA's by 2 and 4% of it (root mean squares). No energy or level of this defect in an amorphous film was compared with a measurement, so those and their trends with composition are unchecked. We found no sound measured energy of a peroxide of In, Ga or Zn. In crystals, the enthalpies of making Li₂O₂, SrO₂ and BaO₂ from their metals' oxides and O₂ were compared with measured ones, at 298 K and with r²SCAN's harmonic modes. HSE06's were too high by 0.29 eV for each added O (a root mean square; 49% of their size), which misses our bar of 0.2 eV, DD-PBE0's by 49%, HISS's by 41% and r²SCAN's by 27%. HSE06's changes between metals were off by 17% of the measured changes, within our bar of 50%. In crystalline β-Ga₂O₃ a spin resonance is put down to a hole that traps itself on one O, though that is disputed. r²SCAN's search found none there, which is a miss. HSE06's direct relaxation was added after that, and so doesn't count, but traps one, with its level 0.14 eV (3% of the gap) over the valence edge. HSE06's gap of amorphous InGaZnO₄ is 21% under measured ones, and DD-PBE0's and HISS's are 8 to 9% over."], "members": [{"member": "cell 1, site 146", "r²SCAN": -1.36, "HSE06": -2.01, "DD-PBE0": -2.47, "HISS": -2.6, "HSE06, relaxed": -1.91}, {"member": "cell 2, site 108", "r²SCAN": -1.6, "HSE06": -2.18, "DD-PBE0": -2.63, "HISS": -2.85, "HSE06, relaxed": -2.07}, {"member": "cell 3, site 152", "r²SCAN": -1.33, "HSE06": -1.72, "DD-PBE0": -2.15, "HISS": -2.27, "HSE06, relaxed": -1.76}, {"member": "cell 4, site 100", "HSE06, relaxed": -2.21}, {"member": "cell 5, site 107", "r²SCAN": -1.44, "HSE06": -2.1, "DD-PBE0": -2.56, "HISS": -2.69, "HSE06, relaxed": -1.97}, {"member": "cell 6, site 123", "r²SCAN": -1.37, "HSE06": -1.83, "DD-PBE0": -2.27, "HISS": -2.39, "HSE06, relaxed": -1.78}, {"member": "cell 7, site 98", "HSE06, relaxed": -2.18}, {"member": "cell 8, site 159", "r²SCAN": -1.9, "HSE06": -2.25, "DD-PBE0": -2.64, "HISS": -2.64, "HSE06, relaxed": -2.27}], "agreement": {"margin": 0.05, "all methods": {"on_each_member's_sign": {"agree": 6, "disagree": 0}, "on_each_pair's_order": {"agree": 9, "disagree": 1, "too_close_to_tell": 5}}, "r²SCAN against HSE06, relaxed": {"on_each_member's_sign": {"agree": 6, "disagree": 0}, "on_each_pair's_order": {"agree": 12, "disagree": 0, "too_close_to_tell": 3}, "mean_difference": 0.46, "mean_absolute_difference_as_percent_of_the_mean_size": 23.5, "mean_absolute_difference_in_changes_between_members_as_percent_of_their_mean_size": 37.4}, "HSE06 against HSE06, relaxed": {"on_each_member's_sign": {"agree": 6, "disagree": 0}, "on_each_pair's_order": {"agree": 14, "disagree": 0, "too_close_to_tell": 1}, "mean_difference": -0.055, "mean_absolute_difference_as_percent_of_the_mean_size": 3.8, "mean_absolute_difference_in_changes_between_members_as_percent_of_their_mean_size": 37.1}, "DD-PBE0 against HSE06, relaxed": {"on_each_member's_sign": {"agree": 6, "disagree": 0}, "on_each_pair's_order": {"agree": 13, "disagree": 0, "too_close_to_tell": 2}, "mean_difference": -0.493, "mean_absolute_difference_as_percent_of_the_mean_size": 25.2, "mean_absolute_difference_in_changes_between_members_as_percent_of_their_mean_size": 48.3}, "HISS against HSE06, relaxed": {"on_each_member's_sign": {"agree": 6, "disagree": 0}, "on_each_pair's_order": {"agree": 11, "disagree": 1, "too_close_to_tell": 3}, "mean_difference": -0.613, "mean_absolute_difference_as_percent_of_the_mean_size": 31.3, "mean_absolute_difference_in_changes_between_members_as_percent_of_their_mean_size": 79.3}}}, {"quantity": "the level (+2/0) over the valence edge, in eV", "methods_and_checks": ["Plane-wave PAW DFT in our DFT code, in periodic amorphous cells of about 72 metal atoms that a learned potential quenched and r²SCAN relaxed. r²SCAN found the structures, and the hybrids are single points there. DD-PBE0 has 1/ε∞ of exact exchange, and HISS is a double range-separated hybrid. Each site is an O that was chosen for having the largest share of its cell's highest filled level in r²SCAN. \"HSE06, relaxed\" is no single point, but has each structure converged again in HSE06. At each charge DFT relaxed starting structures about the site. Where a first round of those gave a form of the wanted sort, with an even number of electrons, a learned potential proposed more. The lowest form of that sort was taken, which needn't be the lowest in the cell. Where hops were searched, it then settled, step by step, into any lower minimum that it reaches with its charge kept, either over less than 0.2 eV or, if that minimum is no hop away, by a way no higher than its lowest hop. The film wasn't annealed about it. No atom comes or goes, and charge 0 is the perfect film. At +2 two O are bonded, as a peroxide. The first starts lay within about 3.5 Å of the chosen O, and were followed wherever they relaxed to. At +1 one hole is trapped, within 4.2 Å of the chosen O, and may lie on other atoms. A single hole counts as trapped if two atoms have at least 0.45 of its spin in r²SCAN, by Hirshfeld's moments. r²SCAN tends to spread a hole, and to distort the film too little about it. It may find none where a hybrid would, and the hybrids' single points may bind one too weakly. That, or a missed form, would make the correlation energy U too low. So a hole was also relaxed in HSE06 directly, with the metals pushed back from one O near the defect, and the spin set there. It began from r²SCAN's lowest minimum, or from the form with no hole, and r²SCAN's starts may include its result. In \"HSE06, relaxed\", levels and comparisons between sites take the lower of the two forms, unless that hole went over 4.2 Å away. Where it's over 0.1 eV the lower, those comparisons leave out the other methods' values that involve this charge, as a film's means always do. They leave out those values in every method where HSE06's hole didn't stay at the defect, and r²SCAN's lies over 0.2 eV above one that spread or went elsewhere. A formation energy has the Fermi level at the same method's conduction edge and has Kumagai and Oba's correction for a charge's images. A level (q/q′) is the Fermi level at which those charges' lowest forms tie. Unless they say otherwise, levels are counted from the same method's conduction edge in the perfect cell, with its atoms at rest, so a positive one is in the band. The valence edge is that cell's highest filled level, and a level under it means that the holes would rather be in the band. Two charges' forms may lie at different places, and what is calculated from both then includes the energy of that move. A site that has no such form, as one that traps nothing, has no value. At 30 sites of ten such defects in three compositions, r²SCAN's search was repeated with up to twice the starts and other random shakes. Of their 55 forms, 51 kept their energy within 0.05 eV. The other four differed by 0.3 to 0.5 eV (20 to 35% of r²SCAN's mean gap), two each way, so a search can miss a lower form. In cells four times as large, relaxed again in r²SCAN at the lower cutoff and with no new search, 55 formation energies moved by 0.13 eV, and 39 levels by 0.12 (root mean squares; both about 9% of that gap). Those of charged added O, of two holes and of two trapped electrons moved by up to 0.5. One lone hole spread further there. At the same structures, 16 r²SCAN levels differed in VASP by 0.04 eV, and 47 formation energies by 0.08 (root mean squares; 3 and 6% of that gap). From each method's conduction edge, 27 two-electron levels of added O, and of N, F or Cl in an O's place, lay on average 0.60 eV higher in r²SCAN than in the RPA with G₀W₀'s edge, and 0.42 higher in HSE06 (20 and 14% of G₀W₀'s gap). DD-PBE0's and HISS's differed from the RPA's by 2 and 4% of it (root mean squares). No energy or level of this defect in an amorphous film was compared with a measurement, so those and their trends with composition are unchecked. We found no sound measured energy of a peroxide of In, Ga or Zn. In crystals, the enthalpies of making Li₂O₂, SrO₂ and BaO₂ from their metals' oxides and O₂ were compared with measured ones, at 298 K and with r²SCAN's harmonic modes. HSE06's were too high by 0.29 eV for each added O (a root mean square; 49% of their size), which misses our bar of 0.2 eV, DD-PBE0's by 49%, HISS's by 41% and r²SCAN's by 27%. HSE06's changes between metals were off by 17% of the measured changes, within our bar of 50%. In crystalline β-Ga₂O₃ a spin resonance is put down to a hole that traps itself on one O, though that is disputed. r²SCAN's search found none there, which is a miss. HSE06's direct relaxation was added after that, and so doesn't count, but traps one, with its level 0.14 eV (3% of the gap) over the valence edge. HSE06's gap of amorphous InGaZnO₄ is 21% under measured ones, and DD-PBE0's and HISS's are 8 to 9% over."], "members": [{"member": "cell 1, site 146", "r²SCAN": -0.05, "HSE06": 0.84, "DD-PBE0": 1.36, "HISS": 1.19, "HSE06, relaxed": 0.87}, {"member": "cell 2, site 108", "r²SCAN": 0.07, "HSE06": 0.99, "DD-PBE0": 1.53, "HISS": 1.45, "HSE06, relaxed": 1.03}, {"member": "cell 3, site 152", "r²SCAN": -0.19, "HSE06": 0.78, "DD-PBE0": 1.32, "HISS": 1.24, "HSE06, relaxed": 0.77}, {"member": "cell 4, site 100", "r²SCAN": -0.21, "HSE06": 0.75, "DD-PBE0": 1.28, "HISS": 1.21, "HSE06, relaxed": 0.81}, {"member": "cell 5, site 107", "r²SCAN": -0.01, "HSE06": 0.96, "DD-PBE0": 1.5, "HISS": 1.45, "HSE06, relaxed": 0.96}, {"member": "cell 6, site 123", "r²SCAN": 0.02, "HSE06": 0.92, "DD-PBE0": 1.46, "HISS": 1.39, "HSE06, relaxed": 0.96}, {"member": "cell 7, site 98", "r²SCAN": -0.4, "HSE06": 0.51, "DD-PBE0": 1.03, "HISS": 0.93, "HSE06, relaxed": 0.55}, {"member": "cell 8, site 159", "r²SCAN": -0.27, "HSE06": 0.64, "DD-PBE0": 1.18, "HISS": 1.07, "HSE06, relaxed": 0.68}], "agreement": {"margin": 0.05, "all methods": {"on_each_member's_sign": {"agree": 1, "disagree": 4, "too_close_to_tell": 3}, "on_each_pair's_order": {"agree": 21, "disagree": 0, "too_close_to_tell": 7}}, "HSE06 against r²SCAN": {"on_each_member's_sign": {"agree": 1, "disagree": 4, "too_close_to_tell": 3}, "on_each_pair's_order": {"agree": 23, "disagree": 0, "too_close_to_tell": 5}, "mean_difference": 0.929, "mean_absolute_difference_as_percent_of_the_mean_size": 609.0, "mean_absolute_difference_in_changes_between_members_as_percent_of_their_mean_size": 19.5}, "DD-PBE0 against r²SCAN": {"on_each_member's_sign": {"agree": 1, "disagree": 4, "too_close_to_tell": 3}, "on_each_pair's_order": {"agree": 22, "disagree": 0, "too_close_to_tell": 6}, "mean_difference": 1.46, "mean_absolute_difference_as_percent_of_the_mean_size": 959.0, "mean_absolute_difference_in_changes_between_members_as_percent_of_their_mean_size": 23.0}, "HISS against r²SCAN": {"on_each_member's_sign": {"agree": 1, "disagree": 4, "too_close_to_tell": 3}, "on_each_pair's_order": {"agree": 21, "disagree": 0, "too_close_to_tell": 7}, "mean_difference": 1.37, "mean_absolute_difference_as_percent_of_the_mean_size": 899.2, "mean_absolute_difference_in_changes_between_members_as_percent_of_their_mean_size": 41.8}, "HSE06, relaxed against r²SCAN": {"on_each_member's_sign": {"agree": 1, "disagree": 4, "too_close_to_tell": 3}, "on_each_pair's_order": {"agree": 24, "disagree": 0, "too_close_to_tell": 4}, "mean_difference": 0.959, "mean_absolute_difference_as_percent_of_the_mean_size": 628.7, "mean_absolute_difference_in_changes_between_members_as_percent_of_their_mean_size": 16.2}}}, {"quantity": "the level (+2/+1) over the valence edge, in eV", "methods_and_checks": ["Plane-wave PAW DFT in our DFT code, in periodic amorphous cells of about 72 metal atoms that a learned potential quenched and r²SCAN relaxed. r²SCAN found the structures, and the hybrids are single points there. DD-PBE0 has 1/ε∞ of exact exchange, and HISS is a double range-separated hybrid. Each site is an O that was chosen for having the largest share of its cell's highest filled level in r²SCAN. \"HSE06, relaxed\" is no single point, but has each structure converged again in HSE06. At each charge DFT relaxed starting structures about the site. Where a first round of those gave a form of the wanted sort, with an even number of electrons, a learned potential proposed more. The lowest form of that sort was taken, which needn't be the lowest in the cell. Where hops were searched, it then settled, step by step, into any lower minimum that it reaches with its charge kept, either over less than 0.2 eV or, if that minimum is no hop away, by a way no higher than its lowest hop. The film wasn't annealed about it. No atom comes or goes, and charge 0 is the perfect film. At +2 two O are bonded, as a peroxide. The first starts lay within about 3.5 Å of the chosen O, and were followed wherever they relaxed to. At +1 one hole is trapped, within 4.2 Å of the chosen O, and may lie on other atoms. A single hole counts as trapped if two atoms have at least 0.45 of its spin in r²SCAN, by Hirshfeld's moments. r²SCAN tends to spread a hole, and to distort the film too little about it. It may find none where a hybrid would, and the hybrids' single points may bind one too weakly. That, or a missed form, would make the correlation energy U too low. So a hole was also relaxed in HSE06 directly, with the metals pushed back from one O near the defect, and the spin set there. It began from r²SCAN's lowest minimum, or from the form with no hole, and r²SCAN's starts may include its result. In \"HSE06, relaxed\", levels and comparisons between sites take the lower of the two forms, unless that hole went over 4.2 Å away. Where it's over 0.1 eV the lower, those comparisons leave out the other methods' values that involve this charge, as a film's means always do. They leave out those values in every method where HSE06's hole didn't stay at the defect, and r²SCAN's lies over 0.2 eV above one that spread or went elsewhere. A formation energy has the Fermi level at the same method's conduction edge and has Kumagai and Oba's correction for a charge's images. A level (q/q′) is the Fermi level at which those charges' lowest forms tie. Unless they say otherwise, levels are counted from the same method's conduction edge in the perfect cell, with its atoms at rest, so a positive one is in the band. The valence edge is that cell's highest filled level, and a level under it means that the holes would rather be in the band. Two charges' forms may lie at different places, and what is calculated from both then includes the energy of that move. A site that has no such form, as one that traps nothing, has no value. At 30 sites of ten such defects in three compositions, r²SCAN's search was repeated with up to twice the starts and other random shakes. Of their 55 forms, 51 kept their energy within 0.05 eV. The other four differed by 0.3 to 0.5 eV (20 to 35% of r²SCAN's mean gap), two each way, so a search can miss a lower form. In cells four times as large, relaxed again in r²SCAN at the lower cutoff and with no new search, 55 formation energies moved by 0.13 eV, and 39 levels by 0.12 (root mean squares; both about 9% of that gap). Those of charged added O, of two holes and of two trapped electrons moved by up to 0.5. One lone hole spread further there. At the same structures, 16 r²SCAN levels differed in VASP by 0.04 eV, and 47 formation energies by 0.08 (root mean squares; 3 and 6% of that gap). From each method's conduction edge, 27 two-electron levels of added O, and of N, F or Cl in an O's place, lay on average 0.60 eV higher in r²SCAN than in the RPA with G₀W₀'s edge, and 0.42 higher in HSE06 (20 and 14% of G₀W₀'s gap). DD-PBE0's and HISS's differed from the RPA's by 2 and 4% of it (root mean squares). No energy or level of this defect in an amorphous film was compared with a measurement, so those and their trends with composition are unchecked. We found no sound measured energy of a peroxide of In, Ga or Zn. In crystals, the enthalpies of making Li₂O₂, SrO₂ and BaO₂ from their metals' oxides and O₂ were compared with measured ones, at 298 K and with r²SCAN's harmonic modes. HSE06's were too high by 0.29 eV for each added O (a root mean square; 49% of their size), which misses our bar of 0.2 eV, DD-PBE0's by 49%, HISS's by 41% and r²SCAN's by 27%. HSE06's changes between metals were off by 17% of the measured changes, within our bar of 50%. In crystalline β-Ga₂O₃ a spin resonance is put down to a hole that traps itself on one O, though that is disputed. r²SCAN's search found none there, which is a miss. HSE06's direct relaxation was added after that, and so doesn't count, but traps one, with its level 0.14 eV (3% of the gap) over the valence edge. HSE06's gap of amorphous InGaZnO₄ is 21% under measured ones, and DD-PBE0's and HISS's are 8 to 9% over."], "members": [{"member": "cell 1, site 146", "note": "Its charges' forms lie 3.9 Å apart.", "r²SCAN": -0.02, "HSE06": 1.29, "DD-PBE0": 1.84, "HISS": 1.69, "HSE06, relaxed": 1.21}, {"member": "cell 2, site 108", "note": "Its charges' forms lie 2.2 Å apart.", "r²SCAN": 0.31, "HSE06": 1.58, "DD-PBE0": 2.16, "HISS": 2.26, "HSE06, relaxed": 1.49}, {"member": "cell 3, site 152", "r²SCAN": -0.31, "HSE06": 0.91, "DD-PBE0": 1.47, "HISS": 1.49, "HSE06, relaxed": 0.89}, {"member": "cell 4, site 100", "HSE06, relaxed": 1.11}, {"member": "cell 5, site 107", "note": "Its charges' forms lie 2.9 Å apart.", "r²SCAN": 0.06, "HSE06": 1.54, "DD-PBE0": 2.13, "HISS": 2.2, "HSE06, relaxed": 1.38}, {"member": "cell 6, site 123", "r²SCAN": 0.03, "HSE06": 1.2, "DD-PBE0": 1.76, "HISS": 1.74, "HSE06, relaxed": 1.17}, {"member": "cell 7, site 98", "note": "Its charges' forms lie 2.1 Å apart.", "HSE06, relaxed": 0.84}, {"member": "cell 8, site 159", "r²SCAN": -0.1, "HSE06": 0.96, "DD-PBE0": 1.48, "HISS": 1.33, "HSE06, relaxed": 1.0}], "agreement": {"margin": 0.05, "all methods": {"on_each_member's_sign": {"agree": 2, "disagree": 2, "too_close_to_tell": 2}, "on_each_pair's_order": {"agree": 11, "disagree": 1, "too_close_to_tell": 3}}, "r²SCAN against HSE06, relaxed": {"on_each_member's_sign": {"agree": 2, "disagree": 2, "too_close_to_tell": 2}, "on_each_pair's_order": {"agree": 13, "disagree": 0, "too_close_to_tell": 2}, "mean_difference": -1.2, "mean_absolute_difference_as_percent_of_the_mean_size": 100.4, "mean_absolute_difference_in_changes_between_members_as_percent_of_their_mean_size": 33.3}, "HSE06 against HSE06, relaxed": {"on_each_member's_sign": {"agree": 6, "disagree": 0}, "on_each_pair's_order": {"agree": 12, "disagree": 0, "too_close_to_tell": 3}, "mean_difference": 0.0567, "mean_absolute_difference_as_percent_of_the_mean_size": 5.9, "mean_absolute_difference_in_changes_between_members_as_percent_of_their_mean_size": 30.1}, "DD-PBE0 against HSE06, relaxed": {"on_each_member's_sign": {"agree": 6, "disagree": 0}, "on_each_pair's_order": {"agree": 12, "disagree": 0, "too_close_to_tell": 3}, "mean_difference": 0.617, "mean_absolute_difference_as_percent_of_the_mean_size": 51.8, "mean_absolute_difference_in_changes_between_members_as_percent_of_their_mean_size": 39.7}, "HISS against HSE06, relaxed": {"on_each_member's_sign": {"agree": 6, "disagree": 0}, "on_each_pair's_order": {"agree": 13, "disagree": 1, "too_close_to_tell": 1}, "mean_difference": 0.595, "mean_absolute_difference_as_percent_of_the_mean_size": 50.0, "mean_absolute_difference_in_changes_between_members_as_percent_of_their_mean_size": 80.1}}}, {"quantity": "the level (+1/0) over the valence edge, in eV", "methods_and_checks": ["Plane-wave PAW DFT in our DFT code, in periodic amorphous cells of about 72 metal atoms that a learned potential quenched and r²SCAN relaxed. r²SCAN found the structures, and the hybrids are single points there. DD-PBE0 has 1/ε∞ of exact exchange, and HISS is a double range-separated hybrid. Each site is an O that was chosen for having the largest share of its cell's highest filled level in r²SCAN. \"HSE06, relaxed\" is no single point, but has each structure converged again in HSE06. At each charge DFT relaxed starting structures about the site. Where a first round of those gave a form of the wanted sort, with an even number of electrons, a learned potential proposed more. The lowest form of that sort was taken, which needn't be the lowest in the cell. Where hops were searched, it then settled, step by step, into any lower minimum that it reaches with its charge kept, either over less than 0.2 eV or, if that minimum is no hop away, by a way no higher than its lowest hop. The film wasn't annealed about it. No atom comes or goes, and charge 0 is the perfect film. At +2 two O are bonded, as a peroxide. The first starts lay within about 3.5 Å of the chosen O, and were followed wherever they relaxed to. At +1 one hole is trapped, within 4.2 Å of the chosen O, and may lie on other atoms. A single hole counts as trapped if two atoms have at least 0.45 of its spin in r²SCAN, by Hirshfeld's moments. r²SCAN tends to spread a hole, and to distort the film too little about it. It may find none where a hybrid would, and the hybrids' single points may bind one too weakly. That, or a missed form, would make the correlation energy U too low. So a hole was also relaxed in HSE06 directly, with the metals pushed back from one O near the defect, and the spin set there. It began from r²SCAN's lowest minimum, or from the form with no hole, and r²SCAN's starts may include its result. In \"HSE06, relaxed\", levels and comparisons between sites take the lower of the two forms, unless that hole went over 4.2 Å away. Where it's over 0.1 eV the lower, those comparisons leave out the other methods' values that involve this charge, as a film's means always do. They leave out those values in every method where HSE06's hole didn't stay at the defect, and r²SCAN's lies over 0.2 eV above one that spread or went elsewhere. A formation energy has the Fermi level at the same method's conduction edge and has Kumagai and Oba's correction for a charge's images. A level (q/q′) is the Fermi level at which those charges' lowest forms tie. Unless they say otherwise, levels are counted from the same method's conduction edge in the perfect cell, with its atoms at rest, so a positive one is in the band. The valence edge is that cell's highest filled level, and a level under it means that the holes would rather be in the band. Two charges' forms may lie at different places, and what is calculated from both then includes the energy of that move. A site that has no such form, as one that traps nothing, has no value. At 30 sites of ten such defects in three compositions, r²SCAN's search was repeated with up to twice the starts and other random shakes. Of their 55 forms, 51 kept their energy within 0.05 eV. The other four differed by 0.3 to 0.5 eV (20 to 35% of r²SCAN's mean gap), two each way, so a search can miss a lower form. In cells four times as large, relaxed again in r²SCAN at the lower cutoff and with no new search, 55 formation energies moved by 0.13 eV, and 39 levels by 0.12 (root mean squares; both about 9% of that gap). Those of charged added O, of two holes and of two trapped electrons moved by up to 0.5. One lone hole spread further there. At the same structures, 16 r²SCAN levels differed in VASP by 0.04 eV, and 47 formation energies by 0.08 (root mean squares; 3 and 6% of that gap). From each method's conduction edge, 27 two-electron levels of added O, and of N, F or Cl in an O's place, lay on average 0.60 eV higher in r²SCAN than in the RPA with G₀W₀'s edge, and 0.42 higher in HSE06 (20 and 14% of G₀W₀'s gap). DD-PBE0's and HISS's differed from the RPA's by 2 and 4% of it (root mean squares). No energy or level of this defect in an amorphous film was compared with a measurement, so those and their trends with composition are unchecked. We found no sound measured energy of a peroxide of In, Ga or Zn. In crystals, the enthalpies of making Li₂O₂, SrO₂ and BaO₂ from their metals' oxides and O₂ were compared with measured ones, at 298 K and with r²SCAN's harmonic modes. HSE06's were too high by 0.29 eV for each added O (a root mean square; 49% of their size), which misses our bar of 0.2 eV, DD-PBE0's by 49%, HISS's by 41% and r²SCAN's by 27%. HSE06's changes between metals were off by 17% of the measured changes, within our bar of 50%. In crystalline β-Ga₂O₃ a spin resonance is put down to a hole that traps itself on one O, though that is disputed. r²SCAN's search found none there, which is a miss. HSE06's direct relaxation was added after that, and so doesn't count, but traps one, with its level 0.14 eV (3% of the gap) over the valence edge. HSE06's gap of amorphous InGaZnO₄ is 21% under measured ones, and DD-PBE0's and HISS's are 8 to 9% over."], "members": [{"member": "cell 1, site 146", "r²SCAN": -0.07, "HSE06": 0.4, "DD-PBE0": 0.88, "HISS": 0.69, "HSE06, relaxed": 0.54}, {"member": "cell 2, site 108", "r²SCAN": -0.16, "HSE06": 0.4, "DD-PBE0": 0.9, "HISS": 0.65, "HSE06, relaxed": 0.57}, {"member": "cell 3, site 152", "r²SCAN": -0.07, "HSE06": 0.66, "DD-PBE0": 1.18, "HISS": 1.0, "HSE06, relaxed": 0.64}, {"member": "cell 4, site 100", "HSE06, relaxed": 0.52}, {"member": "cell 5, site 107", "r²SCAN": -0.08, "HSE06": 0.38, "DD-PBE0": 0.87, "HISS": 0.7, "HSE06, relaxed": 0.54}, {"member": "cell 6, site 123", "r²SCAN": 0.02, "HSE06": 0.64, "DD-PBE0": 1.16, "HISS": 1.04, "HSE06, relaxed": 0.75}, {"member": "cell 7, site 98", "HSE06, relaxed": 0.25}, {"member": "cell 8, site 159", "r²SCAN": -0.45, "HSE06": 0.32, "DD-PBE0": 0.88, "HISS": 0.81, "HSE06, relaxed": 0.36}], "agreement": {"margin": 0.05, "all methods": {"on_each_member's_sign": {"agree": 0, "disagree": 5, "too_close_to_tell": 1}, "on_each_pair's_order": {"agree": 6, "disagree": 3, "too_close_to_tell": 6}}, "r²SCAN against HSE06, relaxed": {"on_each_member's_sign": {"agree": 0, "disagree": 5, "too_close_to_tell": 1}, "on_each_pair's_order": {"agree": 10, "disagree": 0, "too_close_to_tell": 5}, "mean_difference": -0.702, "mean_absolute_difference_as_percent_of_the_mean_size": 123.8, "mean_absolute_difference_in_changes_between_members_as_percent_of_their_mean_size": 59.2}, "HSE06 against HSE06, relaxed": {"on_each_member's_sign": {"agree": 6, "disagree": 0}, "on_each_pair's_order": {"agree": 11, "disagree": 0, "too_close_to_tell": 4}, "mean_difference": -0.1, "mean_absolute_difference_as_percent_of_the_mean_size": 18.8, "mean_absolute_difference_in_changes_between_members_as_percent_of_their_mean_size": 58.8}, "DD-PBE0 against HSE06, relaxed": {"on_each_member's_sign": {"agree": 6, "disagree": 0}, "on_each_pair's_order": {"agree": 8, "disagree": 0, "too_close_to_tell": 7}, "mean_difference": 0.412, "mean_absolute_difference_as_percent_of_the_mean_size": 72.6, "mean_absolute_difference_in_changes_between_members_as_percent_of_their_mean_size": 74.1}, "HISS against HSE06, relaxed": {"on_each_member's_sign": {"agree": 6, "disagree": 0}, "on_each_pair's_order": {"agree": 8, "disagree": 3, "too_close_to_tell": 4}, "mean_difference": 0.248, "mean_absolute_difference_as_percent_of_the_mean_size": 43.8, "mean_absolute_difference_in_changes_between_members_as_percent_of_their_mean_size": 114.5}}}, {"quantity": "the correlation energy U, which is the second electron's level less the first's, in eV", "methods_and_checks": ["Plane-wave PAW DFT in our DFT code, in periodic amorphous cells of about 72 metal atoms that a learned potential quenched and r²SCAN relaxed. r²SCAN found the structures, and the hybrids are single points there. DD-PBE0 has 1/ε∞ of exact exchange, and HISS is a double range-separated hybrid. Each site is an O that was chosen for having the largest share of its cell's highest filled level in r²SCAN. \"HSE06, relaxed\" is no single point, but has each structure converged again in HSE06. At each charge DFT relaxed starting structures about the site. Where a first round of those gave a form of the wanted sort, with an even number of electrons, a learned potential proposed more. The lowest form of that sort was taken, which needn't be the lowest in the cell. Where hops were searched, it then settled, step by step, into any lower minimum that it reaches with its charge kept, either over less than 0.2 eV or, if that minimum is no hop away, by a way no higher than its lowest hop. The film wasn't annealed about it. No atom comes or goes, and charge 0 is the perfect film. At +2 two O are bonded, as a peroxide. The first starts lay within about 3.5 Å of the chosen O, and were followed wherever they relaxed to. At +1 one hole is trapped, within 4.2 Å of the chosen O, and may lie on other atoms. A single hole counts as trapped if two atoms have at least 0.45 of its spin in r²SCAN, by Hirshfeld's moments. r²SCAN tends to spread a hole, and to distort the film too little about it. It may find none where a hybrid would, and the hybrids' single points may bind one too weakly. That, or a missed form, would make the correlation energy U too low. So a hole was also relaxed in HSE06 directly, with the metals pushed back from one O near the defect, and the spin set there. It began from r²SCAN's lowest minimum, or from the form with no hole, and r²SCAN's starts may include its result. In \"HSE06, relaxed\", levels and comparisons between sites take the lower of the two forms, unless that hole went over 4.2 Å away. Where it's over 0.1 eV the lower, those comparisons leave out the other methods' values that involve this charge, as a film's means always do. They leave out those values in every method where HSE06's hole didn't stay at the defect, and r²SCAN's lies over 0.2 eV above one that spread or went elsewhere. A formation energy has the Fermi level at the same method's conduction edge and has Kumagai and Oba's correction for a charge's images. A level (q/q′) is the Fermi level at which those charges' lowest forms tie. Unless they say otherwise, levels are counted from the same method's conduction edge in the perfect cell, with its atoms at rest, so a positive one is in the band. The valence edge is that cell's highest filled level, and a level under it means that the holes would rather be in the band. Two charges' forms may lie at different places, and what is calculated from both then includes the energy of that move. A site that has no such form, as one that traps nothing, has no value. At 30 sites of ten such defects in three compositions, r²SCAN's search was repeated with up to twice the starts and other random shakes. Of their 55 forms, 51 kept their energy within 0.05 eV. The other four differed by 0.3 to 0.5 eV (20 to 35% of r²SCAN's mean gap), two each way, so a search can miss a lower form. In cells four times as large, relaxed again in r²SCAN at the lower cutoff and with no new search, 55 formation energies moved by 0.13 eV, and 39 levels by 0.12 (root mean squares; both about 9% of that gap). Those of charged added O, of two holes and of two trapped electrons moved by up to 0.5. One lone hole spread further there. At the same structures, 16 r²SCAN levels differed in VASP by 0.04 eV, and 47 formation energies by 0.08 (root mean squares; 3 and 6% of that gap). From each method's conduction edge, 27 two-electron levels of added O, and of N, F or Cl in an O's place, lay on average 0.60 eV higher in r²SCAN than in the RPA with G₀W₀'s edge, and 0.42 higher in HSE06 (20 and 14% of G₀W₀'s gap). DD-PBE0's and HISS's differed from the RPA's by 2 and 4% of it (root mean squares). No energy or level of this defect in an amorphous film was compared with a measurement, so those and their trends with composition are unchecked. We found no sound measured energy of a peroxide of In, Ga or Zn. In crystals, the enthalpies of making Li₂O₂, SrO₂ and BaO₂ from their metals' oxides and O₂ were compared with measured ones, at 298 K and with r²SCAN's harmonic modes. HSE06's were too high by 0.29 eV for each added O (a root mean square; 49% of their size), which misses our bar of 0.2 eV, DD-PBE0's by 49%, HISS's by 41% and r²SCAN's by 27%. HSE06's changes between metals were off by 17% of the measured changes, within our bar of 50%. In crystalline β-Ga₂O₃ a spin resonance is put down to a hole that traps itself on one O, though that is disputed. r²SCAN's search found none there, which is a miss. HSE06's direct relaxation was added after that, and so doesn't count, but traps one, with its level 0.14 eV (3% of the gap) over the valence edge. HSE06's gap of amorphous InGaZnO₄ is 21% under measured ones, and DD-PBE0's and HISS's are 8 to 9% over."], "members": [{"member": "cell 1, site 146", "note": "Its charges' forms lie 3.9 Å apart.", "r²SCAN": -0.05, "HSE06": -0.89, "DD-PBE0": -0.97, "HISS": -1.0, "HSE06, relaxed": -0.67}, {"member": "cell 2, site 108", "note": "Its charges' forms lie 2.2 Å apart.", "r²SCAN": -0.47, "HSE06": -1.18, "DD-PBE0": -1.26, "HISS": -1.61, "HSE06, relaxed": -0.93}, {"member": "cell 3, site 152", "r²SCAN": 0.23, "HSE06": -0.25, "DD-PBE0": -0.29, "HISS": -0.49, "HSE06, relaxed": -0.25}, {"member": "cell 4, site 100", "HSE06, relaxed": -0.59}, {"member": "cell 5, site 107", "note": "Its charges' forms lie 2.9 Å apart.", "r²SCAN": -0.14, "HSE06": -1.16, "DD-PBE0": -1.26, "HISS": -1.5, "HSE06, relaxed": -0.83}, {"member": "cell 6, site 123", "r²SCAN": -0.01, "HSE06": -0.56, "DD-PBE0": -0.6, "HISS": -0.7, "HSE06, relaxed": -0.42}, {"member": "cell 7, site 98", "note": "Its charges' forms lie 2.1 Å apart.", "HSE06, relaxed": -0.6}, {"member": "cell 8, site 159", "r²SCAN": -0.34, "HSE06": -0.64, "DD-PBE0": -0.6, "HISS": -0.52, "HSE06, relaxed": -0.65}], "agreement": {"margin": 0.05, "all methods": {"on_each_member's_sign": {"agree": 3, "disagree": 1, "too_close_to_tell": 2}, "on_each_pair's_order": {"agree": 9, "disagree": 3, "too_close_to_tell": 3}}, "r²SCAN against HSE06, relaxed": {"on_each_member's_sign": {"agree": 3, "disagree": 1, "too_close_to_tell": 2}, "on_each_pair's_order": {"agree": 12, "disagree": 1, "too_close_to_tell": 2}, "mean_difference": 0.495, "mean_absolute_difference_as_percent_of_the_mean_size": 79.2, "mean_absolute_difference_in_changes_between_members_as_percent_of_their_mean_size": 54.8}, "HSE06 against HSE06, relaxed": {"on_each_member's_sign": {"agree": 6, "disagree": 0}, "on_each_pair's_order": {"agree": 13, "disagree": 0, "too_close_to_tell": 2}, "mean_difference": -0.155, "mean_absolute_difference_as_percent_of_the_mean_size": 25.3, "mean_absolute_difference_in_changes_between_members_as_percent_of_their_mean_size": 54.4}, "DD-PBE0 against HSE06, relaxed": {"on_each_member's_sign": {"agree": 6, "disagree": 0}, "on_each_pair's_order": {"agree": 12, "disagree": 0, "too_close_to_tell": 3}, "mean_difference": -0.205, "mean_absolute_difference_as_percent_of_the_mean_size": 35.5, "mean_absolute_difference_in_changes_between_members_as_percent_of_their_mean_size": 72.9}, "HISS against HSE06, relaxed": {"on_each_member's_sign": {"agree": 6, "disagree": 0}, "on_each_pair's_order": {"agree": 12, "disagree": 1, "too_close_to_tell": 2}, "mean_difference": -0.345, "mean_absolute_difference_as_percent_of_the_mean_size": 62.1, "mean_absolute_difference_in_changes_between_members_as_percent_of_their_mean_size": 115.9}}}, {"quantity": "the formation energy at charge +2, in eV", "methods_and_checks": ["Plane-wave PAW DFT in our DFT code, in periodic amorphous cells of about 72 metal atoms that a learned potential quenched and r²SCAN relaxed. r²SCAN found the structures, and the hybrids are single points there. DD-PBE0 has 1/ε∞ of exact exchange, and HISS is a double range-separated hybrid. Each site is an O that was chosen for having the largest share of its cell's highest filled level in r²SCAN. \"HSE06, relaxed\" is no single point, but has each structure converged again in HSE06. At each charge DFT relaxed starting structures about the site. Where a first round of those gave a form of the wanted sort, with an even number of electrons, a learned potential proposed more. The lowest form of that sort was taken, which needn't be the lowest in the cell. Where hops were searched, it then settled, step by step, into any lower minimum that it reaches with its charge kept, either over less than 0.2 eV or, if that minimum is no hop away, by a way no higher than its lowest hop. The film wasn't annealed about it. No atom comes or goes, and charge 0 is the perfect film. At +2 two O are bonded, as a peroxide. The first starts lay within about 3.5 Å of the chosen O, and were followed wherever they relaxed to. At +1 one hole is trapped, within 4.2 Å of the chosen O, and may lie on other atoms. A single hole counts as trapped if two atoms have at least 0.45 of its spin in r²SCAN, by Hirshfeld's moments. r²SCAN tends to spread a hole, and to distort the film too little about it. It may find none where a hybrid would, and the hybrids' single points may bind one too weakly. That, or a missed form, would make the correlation energy U too low. So a hole was also relaxed in HSE06 directly, with the metals pushed back from one O near the defect, and the spin set there. It began from r²SCAN's lowest minimum, or from the form with no hole, and r²SCAN's starts may include its result. In \"HSE06, relaxed\", levels and comparisons between sites take the lower of the two forms, unless that hole went over 4.2 Å away. Where it's over 0.1 eV the lower, those comparisons leave out the other methods' values that involve this charge, as a film's means always do. They leave out those values in every method where HSE06's hole didn't stay at the defect, and r²SCAN's lies over 0.2 eV above one that spread or went elsewhere. A formation energy has the Fermi level at the same method's conduction edge and has Kumagai and Oba's correction for a charge's images. A level (q/q′) is the Fermi level at which those charges' lowest forms tie. Unless they say otherwise, levels are counted from the same method's conduction edge in the perfect cell, with its atoms at rest, so a positive one is in the band. The valence edge is that cell's highest filled level, and a level under it means that the holes would rather be in the band. Two charges' forms may lie at different places, and what is calculated from both then includes the energy of that move. A site that has no such form, as one that traps nothing, has no value. At 30 sites of ten such defects in three compositions, r²SCAN's search was repeated with up to twice the starts and other random shakes. Of their 55 forms, 51 kept their energy within 0.05 eV. The other four differed by 0.3 to 0.5 eV (20 to 35% of r²SCAN's mean gap), two each way, so a search can miss a lower form. In cells four times as large, relaxed again in r²SCAN at the lower cutoff and with no new search, 55 formation energies moved by 0.13 eV, and 39 levels by 0.12 (root mean squares; both about 9% of that gap). Those of charged added O, of two holes and of two trapped electrons moved by up to 0.5. One lone hole spread further there. At the same structures, 16 r²SCAN levels differed in VASP by 0.04 eV, and 47 formation energies by 0.08 (root mean squares; 3 and 6% of that gap). From each method's conduction edge, 27 two-electron levels of added O, and of N, F or Cl in an O's place, lay on average 0.60 eV higher in r²SCAN than in the RPA with G₀W₀'s edge, and 0.42 higher in HSE06 (20 and 14% of G₀W₀'s gap). DD-PBE0's and HISS's differed from the RPA's by 2 and 4% of it (root mean squares). No energy or level of this defect in an amorphous film was compared with a measurement, so those and their trends with composition are unchecked. We found no sound measured energy of a peroxide of In, Ga or Zn. In crystals, the enthalpies of making Li₂O₂, SrO₂ and BaO₂ from their metals' oxides and O₂ were compared with measured ones, at 298 K and with r²SCAN's harmonic modes. HSE06's were too high by 0.29 eV for each added O (a root mean square; 49% of their size), which misses our bar of 0.2 eV, DD-PBE0's by 49%, HISS's by 41% and r²SCAN's by 27%. HSE06's changes between metals were off by 17% of the measured changes, within our bar of 50%. In crystalline β-Ga₂O₃ a spin resonance is put down to a hole that traps itself on one O, though that is disputed. r²SCAN's search found none there, which is a miss. HSE06's direct relaxation was added after that, and so doesn't count, but traps one, with its level 0.14 eV (3% of the gap) over the valence edge. HSE06's gap of amorphous InGaZnO₄ is 21% under measured ones, and DD-PBE0's and HISS's are 8 to 9% over."], "members": [{"member": "cell 1, site 146", "r²SCAN": 2.68, "HSE06": 3.12, "DD-PBE0": 3.98, "HISS": 4.2, "HSE06, relaxed": 3.14}, {"member": "cell 2, site 108", "r²SCAN": 2.73, "HSE06": 3.18, "DD-PBE0": 4.0, "HISS": 4.08, "HSE06, relaxed": 3.21}, {"member": "cell 3, site 152", "r²SCAN": 2.89, "HSE06": 3.2, "DD-PBE0": 4.01, "HISS": 4.05, "HSE06, relaxed": 3.26}, {"member": "cell 4, site 100", "r²SCAN": 3.5, "HSE06": 3.8, "DD-PBE0": 4.63, "HISS": 4.68, "HSE06, relaxed": 3.84}, {"member": "cell 5, site 107", "r²SCAN": 2.74, "HSE06": 3.05, "DD-PBE0": 3.86, "HISS": 3.88, "HSE06, relaxed": 3.11}, {"member": "cell 6, site 123", "r²SCAN": 2.73, "HSE06": 3.1, "DD-PBE0": 3.94, "HISS": 4.08, "HSE06, relaxed": 3.13}, {"member": "cell 7, site 98", "r²SCAN": 3.29, "HSE06": 3.7, "DD-PBE0": 4.53, "HISS": 4.65, "HSE06, relaxed": 3.75}, {"member": "cell 8, site 159", "r²SCAN": 3.45, "HSE06": 3.86, "DD-PBE0": 4.67, "HISS": 4.76, "HSE06, relaxed": 3.9}], "agreement": {"margin": 0.05, "all methods": {"on_each_member's_sign": {"agree": 8, "disagree": 0}, "on_each_pair's_order": {"agree": 17, "disagree": 3, "too_close_to_tell": 8}}, "HSE06 against r²SCAN": {"on_each_member's_sign": {"agree": 8, "disagree": 0}, "on_each_pair's_order": {"agree": 20, "disagree": 1, "too_close_to_tell": 7}, "mean_difference": 0.375, "mean_absolute_difference_as_percent_of_the_mean_size": 12.5, "mean_absolute_difference_in_changes_between_members_as_percent_of_their_mean_size": 18.3}, "DD-PBE0 against r²SCAN": {"on_each_member's_sign": {"agree": 8, "disagree": 0}, "on_each_pair's_order": {"agree": 19, "disagree": 1, "too_close_to_tell": 8}, "mean_difference": 1.2, "mean_absolute_difference_as_percent_of_the_mean_size": 40.0, "mean_absolute_difference_in_changes_between_members_as_percent_of_their_mean_size": 21.0}, "HISS against r²SCAN": {"on_each_member's_sign": {"agree": 8, "disagree": 0}, "on_each_pair's_order": {"agree": 17, "disagree": 2, "too_close_to_tell": 9}, "mean_difference": 1.3, "mean_absolute_difference_as_percent_of_the_mean_size": 43.2, "mean_absolute_difference_in_changes_between_members_as_percent_of_their_mean_size": 37.7}, "HSE06, relaxed against r²SCAN": {"on_each_member's_sign": {"agree": 8, "disagree": 0}, "on_each_pair's_order": {"agree": 20, "disagree": 0, "too_close_to_tell": 8}, "mean_difference": 0.416, "mean_absolute_difference_as_percent_of_the_mean_size": 13.9, "mean_absolute_difference_in_changes_between_members_as_percent_of_their_mean_size": 15.7}}}, {"quantity": "the formation energy at charge +1, in eV", "methods_and_checks": ["Plane-wave PAW DFT in our DFT code, in periodic amorphous cells of about 72 metal atoms that a learned potential quenched and r²SCAN relaxed. r²SCAN found the structures, and the hybrids are single points there. DD-PBE0 has 1/ε∞ of exact exchange, and HISS is a double range-separated hybrid. Each site is an O that was chosen for having the largest share of its cell's highest filled level in r²SCAN. \"HSE06, relaxed\" is no single point, but has each structure converged again in HSE06. At each charge DFT relaxed starting structures about the site. Where a first round of those gave a form of the wanted sort, with an even number of electrons, a learned potential proposed more. The lowest form of that sort was taken, which needn't be the lowest in the cell. Where hops were searched, it then settled, step by step, into any lower minimum that it reaches with its charge kept, either over less than 0.2 eV or, if that minimum is no hop away, by a way no higher than its lowest hop. The film wasn't annealed about it. No atom comes or goes, and charge 0 is the perfect film. At +2 two O are bonded, as a peroxide. The first starts lay within about 3.5 Å of the chosen O, and were followed wherever they relaxed to. At +1 one hole is trapped, within 4.2 Å of the chosen O, and may lie on other atoms. A single hole counts as trapped if two atoms have at least 0.45 of its spin in r²SCAN, by Hirshfeld's moments. r²SCAN tends to spread a hole, and to distort the film too little about it. It may find none where a hybrid would, and the hybrids' single points may bind one too weakly. That, or a missed form, would make the correlation energy U too low. So a hole was also relaxed in HSE06 directly, with the metals pushed back from one O near the defect, and the spin set there. It began from r²SCAN's lowest minimum, or from the form with no hole, and r²SCAN's starts may include its result. In \"HSE06, relaxed\", levels and comparisons between sites take the lower of the two forms, unless that hole went over 4.2 Å away. Where it's over 0.1 eV the lower, those comparisons leave out the other methods' values that involve this charge, as a film's means always do. They leave out those values in every method where HSE06's hole didn't stay at the defect, and r²SCAN's lies over 0.2 eV above one that spread or went elsewhere. A formation energy has the Fermi level at the same method's conduction edge and has Kumagai and Oba's correction for a charge's images. A level (q/q′) is the Fermi level at which those charges' lowest forms tie. Unless they say otherwise, levels are counted from the same method's conduction edge in the perfect cell, with its atoms at rest, so a positive one is in the band. The valence edge is that cell's highest filled level, and a level under it means that the holes would rather be in the band. Two charges' forms may lie at different places, and what is calculated from both then includes the energy of that move. A site that has no such form, as one that traps nothing, has no value. At 30 sites of ten such defects in three compositions, r²SCAN's search was repeated with up to twice the starts and other random shakes. Of their 55 forms, 51 kept their energy within 0.05 eV. The other four differed by 0.3 to 0.5 eV (20 to 35% of r²SCAN's mean gap), two each way, so a search can miss a lower form. In cells four times as large, relaxed again in r²SCAN at the lower cutoff and with no new search, 55 formation energies moved by 0.13 eV, and 39 levels by 0.12 (root mean squares; both about 9% of that gap). Those of charged added O, of two holes and of two trapped electrons moved by up to 0.5. One lone hole spread further there. At the same structures, 16 r²SCAN levels differed in VASP by 0.04 eV, and 47 formation energies by 0.08 (root mean squares; 3 and 6% of that gap). From each method's conduction edge, 27 two-electron levels of added O, and of N, F or Cl in an O's place, lay on average 0.60 eV higher in r²SCAN than in the RPA with G₀W₀'s edge, and 0.42 higher in HSE06 (20 and 14% of G₀W₀'s gap). DD-PBE0's and HISS's differed from the RPA's by 2 and 4% of it (root mean squares). No energy or level of this defect in an amorphous film was compared with a measurement, so those and their trends with composition are unchecked. We found no sound measured energy of a peroxide of In, Ga or Zn. In crystals, the enthalpies of making Li₂O₂, SrO₂ and BaO₂ from their metals' oxides and O₂ were compared with measured ones, at 298 K and with r²SCAN's harmonic modes. HSE06's were too high by 0.29 eV for each added O (a root mean square; 49% of their size), which misses our bar of 0.2 eV, DD-PBE0's by 49%, HISS's by 41% and r²SCAN's by 27%. HSE06's changes between metals were off by 17% of the measured changes, within our bar of 50%. In crystalline β-Ga₂O₃ a spin resonance is put down to a hole that traps itself on one O, though that is disputed. r²SCAN's search found none there, which is a miss. HSE06's direct relaxation was added after that, and so doesn't count, but traps one, with its level 0.14 eV (3% of the gap) over the valence edge. HSE06's gap of amorphous InGaZnO₄ is 21% under measured ones, and DD-PBE0's and HISS's are 8 to 9% over."], "members": [{"member": "cell 1, site 146", "r²SCAN": 1.36, "HSE06": 2.01, "DD-PBE0": 2.47, "HISS": 2.6, "HSE06, relaxed": 1.91}, {"member": "cell 2, site 108", "r²SCAN": 1.6, "HSE06": 2.18, "DD-PBE0": 2.63, "HISS": 2.85, "HSE06, relaxed": 2.07}, {"member": "cell 3, site 152", "r²SCAN": 1.33, "HSE06": 1.72, "DD-PBE0": 2.15, "HISS": 2.27, "HSE06, relaxed": 1.76}, {"member": "cell 4, site 100", "HSE06, relaxed": 2.21}, {"member": "cell 5, site 107", "r²SCAN": 1.44, "HSE06": 2.1, "DD-PBE0": 2.56, "HISS": 2.69, "HSE06, relaxed": 1.97}, {"member": "cell 6, site 123", "r²SCAN": 1.37, "HSE06": 1.83, "DD-PBE0": 2.27, "HISS": 2.39, "HSE06, relaxed": 1.78}, {"member": "cell 7, site 98", "HSE06, relaxed": 2.18}, {"member": "cell 8, site 159", "r²SCAN": 1.9, "HSE06": 2.25, "DD-PBE0": 2.64, "HISS": 2.64, "HSE06, relaxed": 2.27}], "agreement": {"margin": 0.05, "all methods": {"on_each_member's_sign": {"agree": 6, "disagree": 0}, "on_each_pair's_order": {"agree": 9, "disagree": 1, "too_close_to_tell": 5}}, "r²SCAN against HSE06, relaxed": {"on_each_member's_sign": {"agree": 6, "disagree": 0}, "on_each_pair's_order": {"agree": 12, "disagree": 0, "too_close_to_tell": 3}, "mean_difference": -0.46, "mean_absolute_difference_as_percent_of_the_mean_size": 23.5, "mean_absolute_difference_in_changes_between_members_as_percent_of_their_mean_size": 37.4}, "HSE06 against HSE06, relaxed": {"on_each_member's_sign": {"agree": 6, "disagree": 0}, "on_each_pair's_order": {"agree": 14, "disagree": 0, "too_close_to_tell": 1}, "mean_difference": 0.055, "mean_absolute_difference_as_percent_of_the_mean_size": 3.8, "mean_absolute_difference_in_changes_between_members_as_percent_of_their_mean_size": 37.1}, "DD-PBE0 against HSE06, relaxed": {"on_each_member's_sign": {"agree": 6, "disagree": 0}, "on_each_pair's_order": {"agree": 13, "disagree": 0, "too_close_to_tell": 2}, "mean_difference": 0.493, "mean_absolute_difference_as_percent_of_the_mean_size": 25.2, "mean_absolute_difference_in_changes_between_members_as_percent_of_their_mean_size": 48.3}, "HISS against HSE06, relaxed": {"on_each_member's_sign": {"agree": 6, "disagree": 0}, "on_each_pair's_order": {"agree": 11, "disagree": 1, "too_close_to_tell": 3}, "mean_difference": 0.613, "mean_absolute_difference_as_percent_of_the_mean_size": 31.3, "mean_absolute_difference_in_changes_between_members_as_percent_of_their_mean_size": 79.3}}}]}